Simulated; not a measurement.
{"formula": "PaRu3", "space_group": "Pm-3m", "property": "plasma frequency and Fermi velocity", "method": {"name": "r²SCAN", "program": "The DFT code and BoltzTraP2 26.3.1", "known_error": "In our tests on 28 metals, its plasma frequencies missed the measured ones by 13% in the median and were mostly too high, most of all in the magnets Fe and FeSn, at 1.7 and 2.6 times the measured."}, "notes": ["BoltzTraP2 interpolated the bands from 140 irreducible k-points. The sums over the Fermi surface are at 300 K, without spin–orbit coupling. The plasma frequency is Drude's, unscreened. All electrons are taken to have one mean free path λ, which isn't calculated. Correlations that make electrons heavier are left out.", "In reality an actinide's 5f bands are much changed by spin–orbit coupling and by correlation, which are left out, so these figures are only a rough guide wherever those bands reach the Fermi level.", "The remaining notes are on the crystal's structure and ground state.", "Few compounds of Pa have been made, so a missing competing phase is likelier than usual.", "DFT can miss strong correlation in the 5f bands of protactinium, so the real states at the Fermi level may be quite different."], "caution": "The crystal's structure or ground state is in some doubt; see the notes after the results.", "values": {"plasma_frequency_eV": 6.67, "rms_fermi_velocity_1e5_m_per_s": 5.24, "resistivity_times_mean_free_path_1e-16_ohm_m2": 6.15}, "structure": {"cell": {"a": 4.015}, "sites": [["Pa", "1a", 0, 0, 0], ["Ru", "3c", 0, 0.5, 0.5]], "relaxed_in": "r²SCAN", "starting_structure": "a calculated one from the Alexandria database"}, "ground_state": {"method": "r²SCAN", "program": "dft", "energy_above_hull_meV_per_atom": 0, "magnetic_order": "none"}, "notes_on_the_results": {"notes": ["On their own k-mesh, these sums have 1.00 states per eV and atom at the Fermi level.", "The remaining notes are on the crystal's structure and ground state.", "Learned potentials relaxed some other structures of this formula and put them higher, and DFT didn't calculate them, so one may still be lower."]}, "run_times": {"this_property": ["r²SCAN single point with band energies, 3 runs (4 atoms, 686 k-points): from 4 s (bands at 140 k-points) to 22 s (bands at 320 k-points) on 4 vCPUs, summing to 38 s.", "BoltzTraP2, band interpolation and Boltzmann transport, 2 runs (4 atoms, 7 bands): 7 s (55 irreducible k-points) and 7 s (140 irreducible k-points) on 4 vCPUs (AMD EPYC).", "Together these used 3.5 vCPU-minutes."]}}